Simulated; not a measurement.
{"formula": "MoCo2B4", "space_group": "Immm", "property": "surface energy and work function", "of": {"face": "(0 0 1)", "termination": "Co, with B at 0.41 Å beneath it as cut"}, "method": {"name": "r²SCAN on a slab", "program": "dft", "known_error": "In our r²SCAN tests, work functions were 0.2 eV too low on average and up to 0.7 (37 faces of 16 crystals), and five elements' mean surface energies within 21% of measurement; compounds' are untested."}, "notes": ["The slab has no spin, so any moment that Co would take up at the face is left out.", "The surface stress is rough: in our test on one face of a metal, it went from 0.8 to 1.9 N/m with the mesh and the thickness.", "The cut breaks 43.6 Co–Co (2.67 Å) and 21.8 Co–B (2.00 Å) bonds per nm², for the two new faces together.", "The slab is bare and stoichiometric. A learned potential (PET-OMat) chose its cut and starting positions, from which r²SCAN relaxed it. A reconstruction may have been missed, and no other thickness was tried.", "The remaining notes are on the crystal's structure and ground state.", "r²SCAN puts the magnetic metals Cr, Fe and Co too low in energy beside many of their compounds, so one that has been made can seem unstable, most of all where that element is among its competing phases."], "values": {"surface_energy_J_per_m2": 2.53, "work_function_eV": 5.04, "tensile_surface_stress_averaged_over_directions_N_per_m": 3.6, "outer_atoms_move_out_from_slab_middle_A": {"Co": -0.1}}, "structure": {"cell": {"a": 3.013, "b": 3.045, "c": 12.366}, "sites": [["Mo", "2a", 0, 0, 0], ["Co", "4j", 0.5, 0, 0.1855], ["B", "4i", 0, 0, 0.425], ["B", "4j", 0.5, 0, 0.3477]], "relaxed_in": "r²SCAN", "starting_structure": "a calculated one from the Materials Project", "slab": {"atoms": 21, "thickness_A": 18.5, "surface_cell": {"a": 3.01, "b": 3.04, "gamma": 90.0}}}, "ground_state": {"method": "r²SCAN", "program": "dft", "energy_above_hull_meV_per_atom": 12, "magnetic_order": "none"}, "run_times": {"this_property": ["The learned potential PET-OMat, first guess at the structure, which DFT may not use (7 atoms): 8 s on 4 vCPUs (AMD EPYC).", "The learned potential PET-OMat, screening and relaxations of candidate slabs, 3 runs (at most 112 atoms): from 42 s (1 face) to 2.1 min (14 faces) on 16 vCPUs (Intel Xeon), summing to 3.5 min.", "r²SCAN relaxation in a fixed cell, 4 runs (cell with vacuum): from 22 s (21 atoms, 144 k-points, 7 steps) to 57 s (56 atoms, 36 k-points, 5 steps) on 16 vCPUs (AMD EPYC), summing to 2.5 min.", "r²SCAN single point, 8 runs: from 18 s (7 atoms, 3,861 k-points) to 83 s (42 atoms, 117 k-points, cell with vacuum) on 16 vCPUs (AMD EPYC), summing to 4.8 min.", "Together these used 2.9 vCPU-hours.", "These runs were for 4 cuts of its faces together."]}}